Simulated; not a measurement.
{"step": "SiBrCl* → SiBr* + Cl*", "face": "C54-TiSi₂(111)", "about": "Part of a network of reactions for the thermal atomic layer deposition of TiSi2 on itself. The slab was cut from the crystal at rev-vdW-DF2's lattice (a = 4.805, b = 8.267, c = 8.541 Å), and is 6.9 Å thick, with its lowest 42% of atoms held and Si outermost. In rev-vdW-DF2 it had the lowest surface energy of 26 endings of 9 low-index faces that aren't polar, each in its smallest cell, at chemical potentials midway between those of the film's equilibria with its two neighbouring solids. In rev-vdW-DF2's tests of this slab with Cl, CO and an adatom, a finer k-mesh than the energies' moved an energy of adsorption by up to 0.01 eV (1.1%), a wider cell (where the site was the same) by 0.006 eV (0.5%), and more held layers by 0.04 eV (3.5%), where the percentages are of those energies' mean size. The film is taken to be this form of the crystal, though it may grow in another, or be amorphous.", "method": "Plane-wave PAW DFT in our DFT code. rev-vdW-DF2 made the structures and vibrations, from starts that learned potentials proposed, and r²SCAN+rVV10, optB88-vdW and RPBE are single points on those structures. optB88-vdW is close kin to rev-vdW-DF2, so their agreement shows little, and RPBE has no dispersion, so it binds large fragments too weakly. A star marks what is adsorbed. Each fragment is alone in its cell on a clean face, where a film that grows is crowded and rough. Energies are electronic, with no zero-point energy unless they say so. The slab is Ti24Si48, with its lowest 30 atoms held, in a cell of 1.36 nm² by 22.5 Å, with a dipole correction. Its k-mesh is 2×2 shifted for structures and 3×3 for energies, which are extrapolated from a Gaussian smearing of 0.2 eV. Each energy had a search for lower electronic states. rev-vdW-DF2's also tested for a magnet, and the other methods have spin only where it found one. Wavenumbers are with the slab held still, so by the reduced mass the stretch of a bond to one of its atoms is too low, by up to about half where that atom is much the lighter. Reactants and products are each at their lowest found, and apart, from runs that aren't among those timed here. Atoms count as bonded within 1.22 times the sum of their covalent radii plus 0.1 Å, and hollows of different stacking aren't told apart.", "search": "The learned potential PET-MAD began 18 scans and 40 guesses with the bonds half made, and refined the lowest, which it also tried at 24 other places. Another learned potential climbed from 32 copies of the lowest tops. DFT tried 4 of the lowest paths, and a lower one may exist. Moves between sites and conformers are taken to be faster than the step. One calculator jumped between all these structures, which is the likely cause of any warning on its trajectory's energy.", "known_errors": ["Against 15 barriers of small molecules on Ru, Rh, Ir and NiAl, derived from measurements (three are those of functionals that match molecular beams, one of them RPBE), the mean absolute error was 0.41 eV (46% of the mean size) in rev-vdW-DF2, 0.50 (55%) in r²SCAN+rVV10, 0.35 (39%) in optB88-vdW and 0.16 (18%) in RPBE. On average rev-vdW-DF2 put the 7 from the gas 0.56 eV (77%) too low, the 5 splittings on the surface 0.29 eV (31%) too low and the 3 recombinations 0.28 eV (22%) too high. In rev-vdW-DF2, 29 differences between them of over 0.2 eV (0.87 on average) were 58% off, and 86% had the right sign. So rev-vdW-DF2 missed our pass mark (0.2 eV and 25%, with differences under 50% off and 85% right in sign). RPBE met it. Trends between faces are barely tested. No measured case had a halogen, a precursor or a large ligand, or was on Mo or a silicide.", "A random 162 steps were searched again on PET-MAD alone, about three times as hard and from another seed. In rev-vdW-DF2 its top was over 0.1 eV lower (about 14% of a typical barrier) in 24, and that much higher in 11. Only 10 of the lower ones were converged saddles that lead to the products, and those were at most 0.5 eV lower.", "As a test of the program alone, VASP made r²SCAN+rVV10 single points on the same structures for 1099 steps of smaller fragments without spin. Its barriers differed from our DFT code's by a mean 0.004 eV (0.6% of their mean size), and by at most 0.03."], "outcome": "The top is a saddle that was converged on DFT's forces, with a negative curvature along its mode. DFT relaxations from its two sides gave the structures before and after it. Those could stop at 0.05 eV/Å, so either may be a shelf and no true minimum.", "top_above_the_reactants_eV": {"rev-vdW-DF2": 0.49, "r²SCAN+rVV10": 0.62, "optB88-vdW": 0.54, "RPBE": 0.75, "range": "0.26 eV, 43% of their mean size (0.13 eV without RPBE)"}, "reaction_energy_eV": {"rev-vdW-DF2": 0.1, "r²SCAN+rVV10": 0.15, "optB88-vdW": 0.21, "RPBE": 0.2, "range": "0.11 eV, 67% of their mean size (0.11 eV without RPBE)", "signs": "agree"}, "rates": {"about": "By transition-state theory, at kT/h over the highest in free energy of the top and the two sides, with no tunnelling, diffusion or count of equivalent paths. Where two fragments meet, a constant is per site, and is to be multiplied by both coverages. The adsorbate's atoms vibrate harmonically on a rigid slab, with imaginary modes and those under 50 cm⁻¹ raised to that, which understates the entropy of what is loosely bound.", "°C": [200, 300, 400], "forward": {"rev-vdW-DF2_zero_point_change_to_the_top_eV": -0.02, "rev-vdW-DF2_prefactor_over_the_top_at_300_°C_per_s": "1.7e+12", "log10_rate_constant_per_s": {"rev-vdW-DF2": [7.2, 8.1, 8.7], "r²SCAN+rVV10": [5.8, 7.0, 7.8], "optB88-vdW": [6.6, 7.6, 8.3], "RPBE": [4.4, 5.8, 6.7], "range": [2.8, 2.3, 2.0], "range_without_RPBE": [1.4, 1.1, 0.9]}}, "backward": {"rev-vdW-DF2_zero_point_change_to_the_top_eV": -0.01, "rev-vdW-DF2_prefactor_over_the_top_at_300_°C_per_s": "2.1e+12", "log10_rate_constant_per_s": {"rev-vdW-DF2": [8.3, 9.0, 9.5], "r²SCAN+rVV10": [7.5, 8.3, 8.9], "optB88-vdW": [8.8, 9.5, 9.9], "RPBE": [6.5, 7.5, 8.3], "range": [2.3, 2.0, 1.6], "range_without_RPBE": [1.3, 1.2, 1.0]}}}, "in_rev-vdW-DF2": {"apart": {"SiBrCl*": "Si to 2 Si and 1 Ti", "Cl*": "Cl to 1 Si and 1 Ti", "SiBr*": "Si to 3 Si and 2 Ti"}, "along_the_path": {"before": {"eV_against_the_top_on_the_structures_mesh": 0.0, "parting_Cl1–Si2_Å": 2.33, "bonded": "Cl to 1 Ti; Si to 2 Si and 3 Ti"}, "top": {"eV_against_the_top_on_the_structures_mesh": 0.0, "parting_Cl1–Si2_Å": 2.44, "bonded": "Cl to 1 Ti; Si to 2 Si and 3 Ti"}, "after": {"eV_against_the_top_on_the_structures_mesh": -0.35, "parting_Cl1–Si2_Å": 3.77, "bonded": "Cl to 1 Si and 1 Ti; Si to 2 Si and 3 Ti"}}, "at_the_top": {"bonds_to_the_slab_Å": {"Cl1–Ti(s)": [2.53], "Si2–Si(s)": [2.41, 2.81], "Si2–Ti(s)": [2.53, 2.96, 3.08]}, "own_bonds_Å": {"Cl1–Si2": 2.44, "Si2–Br3": 2.29}, "bader_charge_e": -0.64, "bader_charges_e": {"Cl1": -0.65, "Si2": 0.63, "Br3": -0.62}, "work_function_eV": {"clean": 4.68, "with_it": 4.92}, "d_band_centre_of_the_bonded_atoms_when_clean_eV": 1.1, "largest_move_of_a_slab_atom_Å": 1.11, "wavenumbers_cm-1": "36 45 89 91 103 150 220 254 389", "structure_Å": "Cl1 0.00 0.00 1.58; Si2 1.71 1.40 0.55; Br3 2.84 1.60 2.52; Ti(s) -0.66 0.02 -0.86; Ti(s) 2.34 0.71 -1.80; Ti(s) 2.19 3.86 -1.03; Si(s) 4.09 2.30 -0.64; Si(s) 0.09 3.17 0.28"}}, "doubts": ["Some of these results are doubtful; see the notes after them."], "notes_on_the_results": {"doubts": ["On a rigid slab the saddle has no imaginary mode, so its lowest one is left out of the rates.", "The top moves an atom of the slab by 1.11 Å, so it doesn't simply lie on the face as that was cut."]}, "run_times": ["a search for a fragment's poses with the learned potential PET-MAD (75 atoms): 250 s on 16 vCPUs (AMD EPYC).", "a search for a step's saddles with the learned potential PET-MAD (75 atoms): 478 s on 16 vCPUs (AMD EPYC).", "rev-vdW-DF2 search for a saddle and its ends in our DFT code, with the learned potential PET-MAD choosing the steps, 2 runs (75 atoms): 382 to 1,600 s each on 16 vCPUs (AMD EPYC).", "rev-vdW-DF2 relaxation of a slab in our DFT code (72 atoms): 25 s on 16 vCPUs (AMD EPYC).", "rev-vdW-DF2 single point on a slab in our DFT code, with a search for lower electronic states, 3 runs (72 to 75 atoms): 15 to 323 s each on 16 vCPUs (AMD EPYC).", "r²SCAN+rVV10 single point on a slab in our DFT code, with a search for lower electronic states, 2 runs (72 to 75 atoms): 68 to 127 s each on 16 vCPUs (AMD EPYC).", "optB88-vdW single point on a slab in our DFT code, with a search for lower electronic states, 2 runs (72 to 75 atoms): 23 to 70 s each on 16 vCPUs (AMD EPYC, Intel Xeon).", "RPBE single point on a slab in our DFT code, with a search for lower electronic states, 2 runs (72 to 75 atoms): 31 to 36 s each on 16 vCPUs (AMD EPYC).", "searches for saddles and their ends with a learned potential, and not DFT (75 atoms): 10 s on one shared H100.", "rev-vdW-DF2 force constants of an adsorbate by finite differences in our DFT code (75 atoms): 276 s on 16 vCPUs (AMD EPYC)."]}